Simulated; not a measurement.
{"formula": "Mg4Sn3", "space_group": "Immm", "property": "relaxed structure and formation energy", "method": {"name": "r²SCAN", "program": "dft", "known_error": "On alloys and other crystals with few anions or none in our tests, it missed measured formation enthalpies by 0.05 eV per atom and volumes by 1.5% on average. Its competing phases and elements may have used any of our builds. Put on one zero, their energies agreed within 0.13 meV per atom in nine of ten, but about one magnetic run in fifty ended in another state."}, "notes": ["A learned potential took the relaxation's first steps, and DFT finished it. No distortion of lower symmetry was looked for, except any that an order of spins or orbitals brings, so the crystal may be unstable against one.", "The values with spin–orbit coupling rest on a further run, with no atom moved. All the others leave it out.", "The hull is built from a list of measured and predicted phases of these elements, in the same method. Most of those were relaxed by a learned potential and then loosely by DFT, which in a few left the potential's cell as it was.", "The states at the Fermi level are averaged over about 0.1 eV.", "A label such as Mg1 counts that element's sites, in the structure's order.", "The formation energy is relative to hcp Mg and grey Sn.", "Our list of phases has no other structure of this formula, so none was compared.", "r²SCAN puts grey tin, the reference for Sn, about 0.1 eV per atom too far below white tin, the metal (against the real difference in Mehl et al., arXiv:2010.07168). So a metal's formation energy can be about 0.1 eV too high for each Sn atom, as our fit to measured intermetallics also finds, with a wide scatter. That changes its energy above the hull only where elemental Sn is a competing phase."], "structure": {"cell": {"a": 3.349, "b": 4.308, "c": 22.568}, "sites": [["Mg", "4i", 0, 0, 0.2875], ["Mg", "4i", 0, 0, 0.428], ["Sn", "2a", 0, 0, 0], ["Sn", "4i", 0, 0, 0.1494]], "relaxed_in": "r²SCAN", "before_relaxation": {"source": "a calculated one from the Alexandria database", "space_group": "Immm", "cell": {"a": 3.429, "b": 4.292, "c": 22.648}, "sites": [["Mg", "4i", 0, 0, 0.2871], ["Mg", "4i", 0, 0, 0.4279], ["Sn", "2a", 0, 0, 0], ["Sn", "4i", 0, 0, 0.1482]]}}, "values": {"formation_energy_eV_per_atom": -0.086, "energy_above_hull_meV_per_atom": 138, "cohesive_energy_eV_per_atom": 2.46, "band_gap_eV": 0.0, "states_at_fermi_level_per_eV_per_atom": 0.35, "unenhanced_sommerfeld_coefficient_mJ_per_K2_per_mol_of_atoms": 0.83, "density_g_per_cm3": 4.62, "volume_Å3_per_atom": 23.26, "magnetic_order": "none", "formation_energy_with_spin_orbit_eV_per_atom": -0.085, "band_gap_with_spin_orbit_eV": 0.0, "states_at_fermi_level_with_spin_orbit_per_eV_per_atom": 0.35, "dimensions_of_bonding": 3, "is_polar": false, "nearest_neighbours_Å": {"Mg–Sn": 3.08, "Mg–Mg": 3.17}, "neighbours": {"Mg1": "5 Sn (4 at 3.08 and 1 at 3.12 Å) and 7 Mg (1 at 3.17, 4 at 3.21 and 2 at 3.35 Å)", "Mg2": "4 Mg (1 at 3.17, 1 at 3.25 and 2 at 3.35 Å) and 8 Sn (4 at 3.18 and 4 at 3.24 Å) [cuboctahedron]", "Sn1": "8 Mg at 3.18 Å and 4 Sn (2 at 3.35 and 2 at 3.37 Å) [cuboctahedron]", "Sn2": "9 Mg (4 at 3.08, 1 at 3.12 and 4 at 3.24 Å) and 3 Sn (2 at 3.35 and 1 at 3.37 Å) [cuboctahedron]"}, "lowest_mixture_of_other_formulas": [{"formula": "Mg2Sn", "space_group": "Fm-3m", "share_of_atoms": 0.857, "formation_energy_eV_per_atom": -0.26, "structure_is_from": "the Materials Project"}, {"formula": "Sn", "share_of_atoms": 0.143}], "energy_above_that_mixture_meV_per_atom": 138}, "notes_on_the_results": {"notes": ["No moments survive from a start with parallel spins."]}, "run_times": {"relaxation_and_ground_state": ["The learned potential PET-MAD, first guess at the structure, which DFT may not use (7 atoms): 12 s on 4 vCPUs (AMD EPYC).", "r²SCAN single point, 4 runs (7 atoms): from 8 s (192 k-points, light settings) to 16 s (675 k-points) on 4 vCPUs (AMD EPYC), summing to 48 s.", "r²SCAN relaxation, 2 runs (7 atoms): 13 s (336 k-points, 10 steps) and 14 s (675 k-points, 6 steps) on 16 vCPUs (AMD EPYC).", "r²SCAN single point with band energies (7 atoms, 288 k-points, bands at 229 k-points): 9 s on 16 vCPUs (AMD EPYC).", "r²SCAN single point with density of states (7 atoms, 144 k-points, 1,152-point k-mesh for the density of states): 19 s on 4 vCPUs (AMD EPYC).", "r²SCAN+SOC single point with density of states (7 atoms, 144 k-points, 1,152-point k-mesh for the density of states): 17 s on 16 vCPUs (AMD EPYC).", "Together these used 19 vCPU-minutes."]}}